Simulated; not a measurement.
{"series": "A free film of a compound in the phase tetragonal (P4₂/nmc) with (112) faces, 8 layers of cations thick, at -1.5% biaxial strain, bare", "what_changes": "the compound", "about": "These values are gathered from the members' own records, and the series may have further members that aren't given here. A pair of members is compared in the methods that have both. The methods disagree on it if two put it in opposite orders, each by more than any stated margin, and it's otherwise too close to tell if one is within that margin. Signs are counted likewise. A percentage is null where the mean size is within the margin. Agreement between methods doesn't show that they're right.", "quantities": [{"quantity": "the mean surface energy of its two faces, in J/m²", "methods_and_checks": ["Single points, in VASP unless another code is named, on r²SCAN+rVV10 structures that the learned potential PET-MAD searched, at 0 K with static nuclei. One-shot HSE06 is HSE06's energy and levels on r²SCAN+rVV10's orbitals, without self-consistency. r²SCAN+rVV10's bare surface energies, as means over Wulff shapes, against 17 measured on oxides, nearly all by calorimetry on powders: 28% off on average (our mark is 25%), and 7 are too large in size; the changes between them are 79% off (mark 50%), and 37 of 49 go the right way. This missed our marks. The measurements disagree too: monoclinic ZrO2 has 3.45 J/m² by its heat of solution (Radha et al., 2009), and 1.93 by that of adsorbing water (Drazin and Castro, 2015). r²SCAN+rVV10's shifts of the outer atoms, against 18 from diffraction on TiO2, Al2O3, MgO and ZnO: 64% off on average (our mark is 40%), and 12 are too large in size; 16 of 18 have the right sign. This missed our marks. A search with twice the effort, from another seed, found a lower form, by over 0.02 J/m², in 0 of 40 bare films that keep their phase. The largest gain was 0.00 J/m², or 0% of their mean surface energy. The records give the forms so found, but a film with no such start may have missed as much."], "members": [{"member": "HfO2", "note": "A film that we count as having left this phase is 0.04 J/m² lower in r²SCAN+rVV10.", "r²SCAN+rVV10": 2.015, "r²SCAN": 1.74, "PBEsol": 1.635, "LDA": 1.914, "one-shot HSE06": 1.602, "HSE06": 1.6}, {"member": "ZrO2", "r²SCAN+rVV10": 1.899, "r²SCAN": 1.65, "PBEsol": 1.557, "LDA": 1.822, "one-shot HSE06": 1.544, "HSE06": 1.543}, {"member": "Hf0.5Zr0.5O2", "r²SCAN+rVV10": 1.926, "r²SCAN": 1.649, "PBEsol": 1.575, "LDA": 1.88, "one-shot HSE06": 1.527, "HSE06": 1.527}], "agreement": {"margin": 0.02, "all methods": {"on_each_member's_sign": {"agree": 3, "disagree": 0}, "on_each_pair's_order": {"agree": 2, "disagree": 0, "too_close_to_tell": 1}}, "r²SCAN against r²SCAN+rVV10": {"on_each_member's_sign": {"agree": 3, "disagree": 0}, "on_each_pair's_order": {"agree": 2, "disagree": 0, "too_close_to_tell": 1}, "mean_difference": -0.267, "mean_absolute_difference_as_percent_of_the_mean_size": 13.7, "mean_absolute_difference_in_changes_between_members_as_percent_of_their_mean_size": 24.1}, "PBEsol against r²SCAN+rVV10": {"on_each_member's_sign": {"agree": 3, "disagree": 0}, "on_each_pair's_order": {"agree": 2, "disagree": 0, "too_close_to_tell": 1}, "mean_difference": -0.358, "mean_absolute_difference_as_percent_of_the_mean_size": 18.4, "mean_absolute_difference_in_changes_between_members_as_percent_of_their_mean_size": 32.8}, "LDA against r²SCAN+rVV10": {"on_each_member's_sign": {"agree": 3, "disagree": 0}, "on_each_pair's_order": {"agree": 3, "disagree": 0}, "mean_difference": -0.0747, "mean_absolute_difference_as_percent_of_the_mean_size": 3.8, "mean_absolute_difference_in_changes_between_members_as_percent_of_their_mean_size": 47.4}, "one-shot HSE06 against r²SCAN+rVV10": {"on_each_member's_sign": {"agree": 3, "disagree": 0}, "on_each_pair's_order": {"agree": 2, "disagree": 0, "too_close_to_tell": 1}, "mean_difference": -0.389, "mean_absolute_difference_as_percent_of_the_mean_size": 20.0, "mean_absolute_difference_in_changes_between_members_as_percent_of_their_mean_size": 50.0}, "HSE06 against r²SCAN+rVV10": {"on_each_member's_sign": {"agree": 3, "disagree": 0}, "on_each_pair's_order": {"agree": 2, "disagree": 0, "too_close_to_tell": 1}, "mean_difference": -0.39, "mean_absolute_difference_as_percent_of_the_mean_size": 20.0, "mean_absolute_difference_in_changes_between_members_as_percent_of_their_mean_size": 50.9}}}, {"quantity": "the film's energy over the compound's usual crystal, in meV per cation", "methods_and_checks": ["Single points, in VASP unless another code is named, on r²SCAN+rVV10 structures that the learned potential PET-MAD searched, at 0 K with static nuclei. One-shot HSE06 is HSE06's energy and levels on r²SCAN+rVV10's orbitals, without self-consistency. r²SCAN+rVV10's bare surface energies, as means over Wulff shapes, against 17 measured on oxides, nearly all by calorimetry on powders: 28% off on average (our mark is 25%), and 7 are too large in size; the changes between them are 79% off (mark 50%), and 37 of 49 go the right way. This missed our marks. The measurements disagree too: monoclinic ZrO2 has 3.45 J/m² by its heat of solution (Radha et al., 2009), and 1.93 by that of adsorbing water (Drazin and Castro, 2015). r²SCAN+rVV10's shifts of the outer atoms, against 18 from diffraction on TiO2, Al2O3, MgO and ZnO: 64% off on average (our mark is 40%), and 12 are too large in size; 16 of 18 have the right sign. This missed our marks. A search with twice the effort, from another seed, found a lower form, by over 0.02 J/m², in 0 of 40 bare films that keep their phase. The largest gain was 0.00 J/m², or 0% of their mean surface energy. The records give the forms so found, but a film with no such start may have missed as much."], "members": [{"member": "HfO2", "note": "A film that we count as having left this phase is 0.04 J/m² lower in r²SCAN+rVV10.", "r²SCAN+rVV10": 698.3, "r²SCAN": 646.2, "PBEsol": 599.5, "LDA": 641.4, "one-shot HSE06": 612.4, "HSE06": 610.7}, {"member": "ZrO2", "r²SCAN+rVV10": 608.1, "r²SCAN": 561.1, "PBEsol": 523.3, "LDA": 559.9, "one-shot HSE06": 540.1, "HSE06": 538.5}, {"member": "Hf0.5Zr0.5O2", "r²SCAN+rVV10": 644.9, "r²SCAN": 591.1, "PBEsol": 555.5, "LDA": 604.1, "one-shot HSE06": 563.2, "HSE06": 561.8}], "agreement": {"margin": 3.0, "all methods": {"on_each_member's_sign": {"agree": 3, "disagree": 0}, "on_each_pair's_order": {"agree": 3, "disagree": 0}}, "r²SCAN against r²SCAN+rVV10": {"on_each_member's_sign": {"agree": 3, "disagree": 0}, "on_each_pair's_order": {"agree": 3, "disagree": 0}, "mean_difference": -51.0, "mean_absolute_difference_as_percent_of_the_mean_size": 7.8, "mean_absolute_difference_in_changes_between_members_as_percent_of_their_mean_size": 7.5}, "PBEsol against r²SCAN+rVV10": {"on_each_member's_sign": {"agree": 3, "disagree": 0}, "on_each_pair's_order": {"agree": 3, "disagree": 0}, "mean_difference": -91.0, "mean_absolute_difference_as_percent_of_the_mean_size": 14.0, "mean_absolute_difference_in_changes_between_members_as_percent_of_their_mean_size": 15.5}, "LDA against r²SCAN+rVV10": {"on_each_member's_sign": {"agree": 3, "disagree": 0}, "on_each_pair's_order": {"agree": 3, "disagree": 0}, "mean_difference": -48.6, "mean_absolute_difference_as_percent_of_the_mean_size": 7.5, "mean_absolute_difference_in_changes_between_members_as_percent_of_their_mean_size": 17.8}, "one-shot HSE06 against r²SCAN+rVV10": {"on_each_member's_sign": {"agree": 3, "disagree": 0}, "on_each_pair's_order": {"agree": 3, "disagree": 0}, "mean_difference": -78.5, "mean_absolute_difference_as_percent_of_the_mean_size": 12.1, "mean_absolute_difference_in_changes_between_members_as_percent_of_their_mean_size": 19.8}, "HSE06 against r²SCAN+rVV10": {"on_each_member's_sign": {"agree": 3, "disagree": 0}, "on_each_pair's_order": {"agree": 3, "disagree": 0}, "mean_difference": -80.1, "mean_absolute_difference_as_percent_of_the_mean_size": 12.3, "mean_absolute_difference_in_changes_between_members_as_percent_of_their_mean_size": 20.0}}}, {"quantity": "the film's gap, in eV", "methods_and_checks": ["Single points, in VASP unless another code is named, on r²SCAN+rVV10 structures that the learned potential PET-MAD searched, at 0 K with static nuclei. One-shot HSE06 is HSE06's energy and levels on r²SCAN+rVV10's orbitals, without self-consistency. The crystals' ionisation energies in HSE06, one-shot or self-consistent, against 9 from photoemission on oxides and GaN: 7% off on average (our mark is 10%), and 3 are too large in size; the changes between them are 71% off (mark 50%), and 24 of 27 go the right way. This missed our marks. A search with twice the effort, from another seed, found a lower form, by over 0.02 J/m², in 0 of 40 bare films that keep their phase. The largest gain was 0.00 J/m², or 0% of their mean surface energy. The records give the forms so found, but a film with no such start may have missed as much. One-shot gaps are wider than self-consistent ones by 10% in TiO2, 32% in CeO2, and within 5% of them in our other compounds that had both."], "members": [{"member": "HfO2", "note": "A film that we count as having left this phase is 0.04 J/m² lower in r²SCAN+rVV10.", "r²SCAN+rVV10": 3.92, "one-shot HSE06": 5.18, "HSE06": 5.05}, {"member": "ZrO2", "r²SCAN+rVV10": 3.67, "one-shot HSE06": 4.89, "HSE06": 4.78}, {"member": "Hf0.5Zr0.5O2", "r²SCAN+rVV10": 3.79, "one-shot HSE06": 5.02, "HSE06": 4.9}], "agreement": {"margin": 0.05, "all methods": {"on_each_member's_sign": {"agree": 3, "disagree": 0}, "on_each_pair's_order": {"agree": 3, "disagree": 0}}, "one-shot HSE06 against r²SCAN+rVV10": {"on_each_member's_sign": {"agree": 3, "disagree": 0}, "on_each_pair's_order": {"agree": 3, "disagree": 0}, "mean_difference": 1.24, "mean_absolute_difference_as_percent_of_the_mean_size": 32.6, "mean_absolute_difference_in_changes_between_members_as_percent_of_their_mean_size": 16.0}, "HSE06 against r²SCAN+rVV10": {"on_each_member's_sign": {"agree": 3, "disagree": 0}, "on_each_pair's_order": {"agree": 3, "disagree": 0}, "mean_difference": 1.12, "mean_absolute_difference_as_percent_of_the_mean_size": 29.4, "mean_absolute_difference_in_changes_between_members_as_percent_of_their_mean_size": 8.0}}}, {"quantity": "the crystal's ionisation energy through the film's faces, as their mean, in eV", "methods_and_checks": ["Single points, in VASP unless another code is named, on r²SCAN+rVV10 structures that the learned potential PET-MAD searched, at 0 K with static nuclei. One-shot HSE06 is HSE06's energy and levels on r²SCAN+rVV10's orbitals, without self-consistency. The crystals' ionisation energies in HSE06, one-shot or self-consistent, against 9 from photoemission on oxides and GaN: 7% off on average (our mark is 10%), and 3 are too large in size; the changes between them are 71% off (mark 50%), and 24 of 27 go the right way. This missed our marks. A search with twice the effort, from another seed, found a lower form, by over 0.02 J/m², in 0 of 40 bare films that keep their phase. The largest gain was 0.00 J/m², or 0% of their mean surface energy. The records give the forms so found, but a film with no such start may have missed as much. One-shot gaps are wider than self-consistent ones by 10% in TiO2, 32% in CeO2, and within 5% of them in our other compounds that had both."], "members": [{"member": "HfO2", "note": "A film that we count as having left this phase is 0.04 J/m² lower in r²SCAN+rVV10.", "r²SCAN+rVV10": 7.32, "one-shot HSE06": 8.03, "HSE06": 8.03}, {"member": "ZrO2", "r²SCAN+rVV10": 7.14, "one-shot HSE06": 7.85, "HSE06": 7.82}, {"member": "Hf0.5Zr0.5O2", "r²SCAN+rVV10": 7.31, "one-shot HSE06": 8.03, "HSE06": 8.02}], "agreement": {"margin": 0.05, "all methods": {"on_each_member's_sign": {"agree": 3, "disagree": 0}, "on_each_pair's_order": {"agree": 2, "disagree": 0, "too_close_to_tell": 1}}, "one-shot HSE06 against r²SCAN+rVV10": {"on_each_member's_sign": {"agree": 3, "disagree": 0}, "on_each_pair's_order": {"agree": 2, "disagree": 0, "too_close_to_tell": 1}, "mean_difference": 0.713, "mean_absolute_difference_as_percent_of_the_mean_size": 9.8, "mean_absolute_difference_in_changes_between_members_as_percent_of_their_mean_size": 5.6}, "HSE06 against r²SCAN+rVV10": {"on_each_member's_sign": {"agree": 3, "disagree": 0}, "on_each_pair's_order": {"agree": 2, "disagree": 0, "too_close_to_tell": 1}, "mean_difference": 0.7, "mean_absolute_difference_as_percent_of_the_mean_size": 9.6, "mean_absolute_difference_in_changes_between_members_as_percent_of_their_mean_size": 16.7}}}, {"quantity": "the mean surface stress, in N/m", "methods_and_checks": ["Single points, in VASP unless another code is named, on r²SCAN+rVV10 structures that the learned potential PET-MAD searched, at 0 K with static nuclei. One-shot HSE06 is HSE06's energy and levels on r²SCAN+rVV10's orbitals, without self-consistency. It hasn't been checked against measurements. A search with twice the effort, from another seed, found a lower form, by over 0.02 J/m², in 0 of 40 bare films that keep their phase. The largest gain was 0.00 J/m², or 0% of their mean surface energy. The records give the forms so found, but a film with no such start may have missed as much."], "members": [{"member": "HfO2", "note": "A film that we count as having left this phase is 0.04 J/m² lower in r²SCAN+rVV10.", "r²SCAN+rVV10": 3.24}, {"member": "ZrO2", "r²SCAN+rVV10": 2.94}, {"member": "Hf0.5Zr0.5O2", "r²SCAN+rVV10": 3.47}]}]}